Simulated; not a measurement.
{"formula": "MgZrPd2Sb2", "space_group": "I-42d", "property": "second-order optical susceptibility", "method": {"name": "r²SCAN perturbation theory to third order, for the electrons at low frequency with the ions held", "program": "The DFT code, with our own scripts for the figures over directions", "known_error": "The error of these figures isn't known, since our tests against measurement counted no such run."}, "notes": ["The response has local fields but no excitons, and keeps r²SCAN's own gap, which is about 0.4 eV on its k-mesh, though a mesh can miss the band edges.", "A direction in square brackets is a lattice vector's.", "The values leave out spin–orbit coupling."], "caution": "Some of these results are doubtful; see the notes after them.", "structure": {"cell": {"a": 6.329, "c": 12.722}, "sites": [["Mg", "4a", 0, 0, 0], ["Zr", "4b", 0, 0, 0.5], ["Pd", "8d", 0.2576, 0.25, 0.125], ["Sb", "8c", 0, 0, 0.2469]], "relaxed_in": "r²SCAN", "starting_structure": "a calculated one from the Open Quantum Materials Database"}, "values": {"powder_d_pm_per_V": null, "largest_d_with_pump_and_harmonic_polarised_alike_pm_per_V": null}, "ground_state": {"method": "r²SCAN", "program": "dft", "energy_above_hull_meV_per_atom": 0, "magnetic_order": "none"}, "notes_on_the_results": {"notes": ["This run failed a check, so its figures are only in these notes, as calculated, and aren't given as values. In r²SCAN the least direct gap is only 0.39 eV, under our limit of 0.7 eV, below which a response of third order depends strongly on the gap, and may not be converged.", "d = χ⁽²⁾/2 in pm/V, with x, y and z along a, b and c: d₁₄ = −585, and symmetry gives the rest.", "Kurtz and Perry's root mean square over orientations, as for a powder, is 495 pm/V. With the pump and its harmonic polarised alike, d reaches 676 pm/V, along [221].", "The electrons' refractive index at low frequency is 4.362 for light polarised across c and 4.363 along it. Miller's ratio, the powder's d over the cube of the mean susceptibility of 18.0, is 0.084 pm/V. The run bounds its own numerical error at 1.41 pm/V in an entry of d.", "The remaining notes are on the crystal's structure and ground state.", "Without spin–orbit coupling, a narrow gap in r²SCAN of a compound of Sb, Te, Hg or Tl can be too wide as well as too narrow."]}, "run_times": {"this_property": ["r²SCAN DFPT Raman tensors and χ⁽²⁾ with their ground state (12 atoms, 4×4×4 k-mesh, 7×7×7 k-mesh for the density and further k-points of its own for the field's response): 24 min on 16 vCPUs (Intel Xeon)."]}}